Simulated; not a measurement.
{"formula": "TbCoSi3", "space_group": "I4mm", "property": "Seebeck coefficient against doping and temperature", "of": {"carriers": "electrons"}, "method": {"name": "Boltzmann equation at a constant relaxation time, on HSE06's bands without spin–orbit coupling, as our own script fitted them to its levels and r²SCAN's", "program": "Our DFT code and BoltzTraP2 26.3.1", "known_error": "In our tests on five undoped semimetals at 300 K, it had the wrong sign in two, and missed the measured coefficients by 8 to 79 μV/K, while it gave another, Fe₂VAl, a false gap of about 1 eV. In later tests with our DFT code on ScAs and WSi₂, whose bands overlap by over 1 eV, it had the right signs, and missed their small coefficients by up to 7 μV/K. Our only test on a doped crystal whose bands overlap by over 0.1 eV in r²SCAN was Cu₃SbSe₄, which is really a semiconductor, and there it missed measured coefficients by up to 370 μV/K. Those tests were with spin–orbit coupling."}, "notes": ["Each mass is that of one parabolic band with as many electrons and the same conductivity or Seebeck coefficient. Those are of the electrons alone, and count the undoped crystal's own among them.", "The values without an axis are for grains of all orientations side by side.", "While one sign of carrier conducts, the coefficient depends on how the relaxation time changes with energy, and not on its length. The second set of values has scattering in proportion to the density of states, which in doped crystals missed measurements by more, nearly always falling short, and sometimes had the wrong sign. Among undoped semimetals it had the measured sign in CoSi, NbP, NbAs, TaAs and ScAs, but on r²SCAN's bands not in Fe₂VAl.", "Doping only moves the Fermi level in the static crystal's bands, which is crude at 10²¹ per cm³. Phonon drag and polarons are left out, and whether the crystal can be so doped or so heated isn't calculated.", "The remaining notes are on the crystal's structure and ground state.", "Tb is calculated as trivalent, with its 4f electrons held in the core, so their moment and levels are left out. Its PAW file is pslibrary's, regenerated with an added f projector that was set by agreement with VASP."], "caution": "Some of these results are doubtful; see the notes after them.", "values": {"seebeck_coefficient_microvolt_per_K": null}, "structure": {"cell": {"a": 4.042, "c": 9.482}, "sites": [["Tb", "2a", 0, 0, 0], ["Co", "2a", 0, 0, 0.3434], ["Si", "2a", 0, 0, 0.5754], ["Si", "4b", 0, 0.5, 0.2423]], "relaxed_in": "r²SCAN", "starting_structure": "a calculated one from the Materials Project"}, "ground_state": {"method": "r²SCAN", "program": "our DFT code", "energy_above_hull_meV_per_atom": 0, "magnetic_order_without_4f_moments": "none"}, "notes_on_the_results": {"notes": ["The interpolation puts a band edge 48 meV beyond every calculated level, which is more than our check allows. So the figures are only a guide, and aren't counted as this crystal's values.", "The bands are r²SCAN's, corrected by a fit to HSE06's own levels at 80 k-points. Near the edges the fit misses a point that is left out of it by about 7 meV, on average.", "The bands have an overlap of 2.01 eV, against an overlap of 1.63 eV in r²SCAN. A narrow gap or an overlap can change much with the method, and these results with it. The 4f electrons of Tb are held in the core. That leaves out their moments, which would scatter the carriers, and their levels, which may lie in the gap and trap them.", "Within 0.3 eV of their bottom, the conduction bands have minima at a point near k = (0.27, 0, 0) (4 valleys). Here k is in the reciprocal axes of the conventional cell. Valleys with a barrier of under 15 meV between them count as one.", "These bands leave out spin–orbit coupling, which our DFT code can't give with the PAW files that we made to hold 4f in the core. It would change the coefficient wherever it splits or moves a band's edge. In VASP's r²SCAN, the bands have an overlap of 1.63 eV with it, and an overlap of 1.57 eV without.", "BoltzTraP2 interpolated the bands from 814 k-points that symmetry leaves distinct, and misses further points in and around the overlap by about 8 meV.", "If the real crystal has a gap, even HSE06 may leave it too narrow or closed, since the structure was relaxed without one, which can move the bonds that set it.", "The undoped crystal's own electrons and holes change the coefficient by 10 μV/K or more up to 10²¹ per cm³ at 300 K, up to 10²¹ at 600 K and up to 10²¹ at 900 K, and the second set's often at heavier doping and lower temperature too. Those values, of which some even have their sign reversed, hang on the overlap, and on giving electrons and holes the same relaxation time.", "The undoped values hang on the overlap, and the coefficient above all on the assumption that electrons and holes have the same relaxation time.", "No doping that was calculated gives the coefficient the carriers' own sign, so they have no power factor."]}, "run_times": {"this_property": ["Our DFT code, r²SCAN single point with band energies, 7 runs (5 atoms, 600 k-points): from 9 s (bands at 12 k-points) to 22 s (bands at 267 k-points) on 4 vCPUs (AMD EPYC), summing to 98 s.", "Gaussian-process model of a hybrid's correction to the bands, 4 runs: 2 to 3 s each on 4 vCPUs (AMD EPYC), summing to 9 s.", "Our DFT code, HSE06 single point with band energies, 3 runs (5 atoms, 75 k-points, light settings): from 66 s to 92 s (both of those: bands at 20 k-points) on 16 vCPUs (AMD EPYC), summing to 4.1 min.", "BoltzTraP2, band interpolation and Boltzmann transport (5 atoms, 9 bands, 814 irreducible k-points): 44 s on 4 vCPUs (AMD EPYC).", "BoltzTraP2, band interpolation and search for valleys (5 atoms, 9 bands, 814 irreducible k-points): 44 s on 4 vCPUs (AMD EPYC).", "Together these used 79 vCPU-minutes."]}}